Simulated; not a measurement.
{"formula": "La2MnPt4Ge3", "space_group": "P-4m2", "property": "altermagnetism and spin splitting", "method": {"name": "r²SCAN", "program": "dft", "known_error": "Its classing of a given order agreed with a second analysis for all 137 antiferromagnets in our tests, so it is as sure as the calculated order and structure."}, "notes": ["In the calculated order, spins are opposed in all of the Mn–Mn pairs at 4.37 Å and in none at 6.18 Å. The real crystal's pattern can be another.", "The values leave out spin–orbit coupling.", "The remaining notes are on the crystal's structure and ground state.", "r²SCAN can give a metal moments that are too large, or that the real one lacks, and can choose the wrong order."], "values": {"is_altermagnet": false, "largest_spin_moment_within_a_sphere_μB": 3.92}, "structure": {"cell": {"a": 4.373, "c": 10.208}, "sites": [["La", "2g", 0, 0.5, 0.2509], ["Mn", "1a", 0, 0, 0], ["Pt", "1c", 0.5, 0.5, 0.5], ["Pt", "1d", 0, 0, 0.5], ["Pt", "2g", 0, 0.5, 0.8711], ["Ge", "1b", 0.5, 0.5, 0], ["Ge", "2g", 0, 0.5, 0.6287]], "relaxed_in": "r²SCAN", "starting_structure": "a calculated one from the Alexandria database"}, "ground_state": {"method": "r²SCAN", "program": "dft", "energy_above_hull_meV_per_atom": 38, "magnetic_order": "antiferromagnetic"}, "notes_on_the_results": {"notes": ["It isn't an altermagnet, since a translation takes one spin's atoms to the other's, which makes the two spins' bands the same at every k-point. None of the orders that were searched is one."]}}